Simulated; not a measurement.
{"formula": "CaMg9Rh2", "space_group": "I4_1/amd", "property": "plasma frequency and Fermi velocity", "method": {"name": "r²SCAN", "program": "The DFT code and BoltzTraP2 26.3.1", "known_error": "In our tests on 28 metals, its plasma frequencies missed the measured ones by 13% in the median and were mostly too high, most of all in the magnets Fe and FeSn, at 1.7 and 2.6 times the measured."}, "notes": ["BoltzTraP2 interpolated the bands from 5515 irreducible k-points. The sums over the Fermi surface are at 300 K, without spin–orbit coupling. The plasma frequency is Drude's, unscreened. All electrons are taken to have one mean free path λ, which isn't calculated. Correlations that make electrons heavier are left out."], "structure": {"origin_choice": 2, "cell": {"a": 11.591, "c": 7.571}, "sites": [["Ca", "4a", 0, 0.75, 0.125], ["Mg", "4b", 0, 0.25, 0.375], ["Mg", "32i", 0.1227, 0.0528, 0.1958], ["Rh", "8d", 0, 0, 0.5]], "relaxed_in": "r²SCAN", "starting_structure": "a calculated one from the Alexandria database"}, "values": {"plasma_frequency_eV": 3.38, "rms_fermi_velocity_1e5_m_per_s": 4.85, "resistivity_times_mean_free_path_1e-16_ohm_m2": 22.3, "lowest_plasma_frequency_eV": 3.19, "highest_plasma_frequency_eV": 3.72, "resistivity_times_mean_free_path_along_best_axis_1e-16_ohm_m2": 18.7, "resistivity_times_mean_free_path_along_worst_axis_1e-16_ohm_m2": 24.6}, "ground_state": {"method": "r²SCAN", "program": "dft", "energy_above_hull_meV_per_atom": 55, "magnetic_order": "none"}, "notes_on_the_results": {"notes": ["The plasma frequency is 3.19 eV in the ab plane and 3.72 along c, with a root mean square of 3.38. On their own k-mesh, these sums have 0.39 states per eV and atom at the Fermi level.", "The resistivity times λ is 24.6 × 10⁻¹⁶ Ω m² in the ab plane and 18.7 along c, with a harmonic mean of 22.3."]}, "run_times": {"this_property": ["r²SCAN single point with band energies, 20 runs (24 atoms, 96 k-points): from 16 s (bands at 120 k-points) to 3.1 min (bands at 919 k-points) on 16 vCPUs, summing to 26 min.", "BoltzTraP2, band interpolation and Boltzmann transport, 6 runs (24 atoms, 10 bands): from 3 s (26 irreducible k-points) to 40 s (2,055 irreducible k-points) on 4 vCPUs (AMD EPYC), summing to 61 s.", "BoltzTraP2, band interpolation and Boltzmann transport (24 atoms, 10 bands, 5,515 irreducible k-points): 3.2 min on 32 vCPUs (AMD EPYC).", "Together these used 8.8 vCPU-hours."]}}